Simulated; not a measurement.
{"formula": "TiP2", "space_group": "Pnma", "property": "Seebeck coefficient against doping and temperature", "of": {"carriers": "electrons"}, "method": {"name": "Boltzmann equation at a constant relaxation time, on r²SCAN's bands with spin–orbit coupling", "program": "The DFT code and BoltzTraP2 26.3.1", "known_error": "In our tests on six undoped semimetals at 300 K, it had the wrong sign in four, and missed the measured coefficients by 9 to 177 μV/K. In later tests with the DFT code on ScAs and WSi₂, whose bands overlap by over 1 eV, it had the right signs, and missed their small coefficients by up to 7 μV/K. Our only test on a doped crystal whose bands overlap by over 0.1 eV in r²SCAN was Cu₃SbSe₄, which is really a semiconductor, and there it missed measured coefficients by up to 340 μV/K. Our checks add no k-points between the lines that a note describes, so a value can occasionally be off by several times what they show, above all where many bands cross near an edge, as in a supercell."}, "notes": ["Each mass is that of one parabolic band with as many electrons and the same conductivity or Seebeck coefficient. Those are of the electrons alone, and count the undoped crystal's own among them.", "The values without an axis are for grains of all orientations side by side.", "While one sign of carrier conducts, the coefficient depends on how the relaxation time changes with energy, and not on its length. The second set of values has scattering in proportion to the density of states, which in doped crystals missed measurements by more, nearly always falling short, and sometimes had the wrong sign. Among undoped semimetals it had the measured sign in CoSi, NbP, NbAs, TaAs and ScAs, but on r²SCAN's bands not in Fe₂VAl.", "Doping only moves the Fermi level in the static crystal's bands, which is crude at 10²¹ per cm³. Phonon drag and polarons are left out, and whether the crystal can be so doped or so heated isn't calculated."], "caution": "Some of these results are doubtful; see the notes after them.", "values": {"net_doping_per_cm3": [1e+18, 1e+19, 1e+20, 1e+21], "seebeck_coefficient_microvolt_per_K": {"300 K": [-5, -5, -7, -26], "600 K": [-21, -21, -22, -33], "900 K": [-27, -27, -28, -38]}, "seebeck_coefficient_with_scattering_by_density_of_states_microvolt_per_K": {"300 K": [32, 32, 32, 3], "600 K": [22, 22, 22, 10], "900 K": [16, 16, 16, 11]}, "seebeck_coefficient_by_axis_microvolt_per_K": {"a": {"300 K": [-16, -16, -18, -31], "600 K": [-37, -37, -38, -43], "900 K": [-47, -47, -48, -52]}, "b": {"300 K": [null, null, null, null], "600 K": [-2, -2, -4, null], "900 K": [-4, -4, -6, -20]}, "c": {"300 K": [-15, -15, -15, -18], "600 K": [-29, -29, -30, -33], "900 K": [-40, -40, -40, -45]}}, "conductivity_over_relaxation_time_1e18_per_ohm_m_s": {"300 K": [99, 99, 99, 110], "600 K": [110, 110, 110, 120], "900 K": [110, 110, 110, 120]}, "conductivity_over_relaxation_time_by_axis_1e18_per_ohm_m_s": {"a": {"300 K": [120, 120, 120, 150], "600 K": [120, 120, 130, 150], "900 K": [130, 130, 130, 150]}, "b": {"300 K": [null, null, null, null], "600 K": [130, 130, 130, null], "900 K": [140, 140, 140, 150]}, "c": {"300 K": [59, 59, 60, 67], "600 K": [59, 59, 60, 68], "900 K": [61, 61, 61, 69]}}, "undoped_seebeck_coefficient_microvolt_per_K": {"300 K": -5, "600 K": -21, "900 K": -27}, "undoped_seebeck_coefficient_with_scattering_by_density_of_states_microvolt_per_K": {"300 K": 32, "600 K": 22, "900 K": 16}, "undoped_seebeck_coefficient_by_axis_microvolt_per_K": {"a": {"300 K": -16, "600 K": -37, "900 K": -47}, "b": {"300 K": null, "600 K": -2, "900 K": -4}, "c": {"300 K": -15, "600 K": -29, "900 K": -40}}, "undoped_conductivity_over_relaxation_time_1e18_per_ohm_m_s": {"300 K": 99, "600 K": 110, "900 K": 110}, "undoped_conductivity_over_relaxation_time_by_axis_1e18_per_ohm_m_s": {"a": {"300 K": 120, "600 K": 120, "900 K": 130}, "b": {"300 K": null, "600 K": 130, "900 K": 140}, "c": {"300 K": 59, "600 K": 59, "900 K": 61}}, "undoped_carriers_of_each_sign_per_cm3": {"300 K": 9e+20, "600 K": 1e+21, "900 K": 1.2e+21}, "fermi_level_above_the_conduction_band_bottom_eV": {"300 K": [0.29, 0.29, 0.29, 0.35], "600 K": [0.27, 0.28, 0.28, 0.34], "900 K": [0.26, 0.26, 0.27, 0.33]}, "conductivity_mass_in_electron_masses": {"300 K": [0.49, 0.49, 0.5, 0.5], "600 K": [0.51, 0.51, 0.51, 0.54], "900 K": [0.55, 0.55, 0.55, 0.59]}, "seebeck_mass_in_electron_masses": {"300 K": [1.8, 1.8, 1.9, 2.6], "600 K": [1.8, 1.8, 1.8, 2.0], "900 K": [1.7, 1.7, 1.8, 1.8]}, "highest_power_factor_over_relaxation_time_1e10_W_per_m_K2_s": {"300 K": 7.6, "600 K": 13, "900 K": 17}, "doping_at_that_power_factor_per_cm3": {"300 K": 1e+21, "600 K": 1e+21, "900 K": 1e+21}, "seebeck_coefficient_at_that_power_factor_microvolt_per_K": {"300 K": -26, "600 K": -33, "900 K": -38}, "overlap_of_these_bands_eV": 0.59}, "structure": {"cell": {"a": 6.158, "b": 3.351, "c": 8.268}, "sites": [["Ti", "4c", 0.2329, 0.25, 0.166], ["P", "4c", 0.0884, 0.25, 0.8624], ["P", "4c", 0.1208, 0.25, 0.46]], "relaxed_in": "r²SCAN", "starting_structure": "a calculated one from the Materials Project"}, "ground_state": {"method": "r²SCAN", "program": "dft", "energy_above_hull_meV_per_atom": 0, "magnetic_order": "none"}, "notes_on_the_results": {"notes": ["The undoped crystal's own electrons and holes change the coefficient by 10 μV/K or more up to 10²¹ per cm³ at 300 K, up to 10²¹ at 600 K and up to 10²¹ at 900 K, and the second set's often at heavier doping and lower temperature too. Those values hang on the overlap, and on giving electrons and holes the same relaxation time. r²SCAN can close a real gap.", "The bands have an overlap of 0.59 eV, against an overlap of 0.60 eV without spin–orbit coupling. A narrow gap or an overlap can change much with the method, and these results with it.", "Within 0.3 eV of their bottom, the conduction bands have minima at a point near k = (0, 0.22, 0.08) (4 valleys) and at a point near k = (0, 0.19, 0.12) (2 valleys, 0.29 eV higher). Here k is in the reciprocal axes of the conventional cell. Valleys with a barrier of under 15 meV between them count as one. Where two bands cross, the interpolation can make the crossing look like a valley.", "The sums count the calculated bands' states within 1.2 eV of the band edges, with BoltzTraP2's limit on the Fermi function's argument (fd._FD_XMAX) set to 60. For the second set, our script finds the mean squared velocity at each energy in bins of 0.005 meV, on up to eight randomly shifted k-meshes.", "BoltzTraP2 interpolated the bands from 2,214 k-points that symmetry leaves distinct, and misses further points near the edges by about 2 meV. The crystal's lattice planes lie up to 8.3 Å apart, so each k-point near a band edge was put on a line of 12 across the zone, at right angles to those planes. As a check, the sums were repeated with lines of half as many, and with a Fourier series that is smoother from one line to the next, and on a coarser mesh of the interpolated bands, each time with other random shifts. That changes the given tables of Seebeck coefficients and conductivities by 5% or less, with a coefficient's size taken as at least 86 μV/K and at most 500. Any that it changes by over 5%, or doesn't give, is null, as is an axis's coefficient wherever its conductivity is. So is any mass or power factor that rests on one, or itself changes by over 10%, or whose best doping isn't settled.", "If the real crystal has a gap, even HSE06 may leave it too narrow or closed, since the structure was relaxed without one, which can move the bonds that set it.", "The undoped values hang on the overlap, and the coefficient above all on the assumption that electrons and holes have the same relaxation time. At 300, 600 and 900 K the two sets disagree even in its sign, so the bands alone don't settle it.", "The highest power factor is sought among the dopings of 10¹⁷ to 10²¹ per cm³ that give the coefficient the carriers' own sign, and leave the Fermi level within 0.5 eV of the overlap. At 300, 600 and 900 K it is still rising at one of those limits. At 300, 600 and 900 K its coefficient is under 100 μV/K in size, so the carriers' own conduction of heat would leave a poor thermoelectric."]}, "run_times": {"this_property": ["r²SCAN+SOC single point with band energies, 10 runs (12 atoms, 320 k-points): from 26 s (bands at 54 k-points) to 3.0 min (bands at 244 k-points) on 16 vCPUs, summing to 11 min.", "BoltzTraP2, band interpolation and Boltzmann transport, 4 runs (12 atoms, 16 bands): from 69 s to 2.9 min (both of those: 2,214 irreducible k-points) on 4 vCPUs (AMD EPYC), summing to 7.5 min.", "BoltzTraP2, band interpolation and search for valleys (12 atoms, 16 bands, 758 irreducible k-points): 20 s on 4 vCPUs (AMD EPYC).", "Together these used 3.4 vCPU-hours."]}}